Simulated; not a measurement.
{"formula": "K2MgV2O7", "space_group": "P4_2/mnm", "property": "phonon spectrum", "method": {"name": "harmonic phonons by finite displacements in r²SCAN", "program": "The DFT code for the forces and phonopy 4.13 for the interpolation, with our own scripts for the force constants and sums", "known_error": "In our tests of r²SCAN on insulators without moments, the highest optical frequency at Γ, without any longitudinal shift, was typically 1.3% from the measured one (91 crystals) and the entropy at 298 K 1.2% (62), with nine in ten within about 6 and 4%, but one soft polar mode was 30% too low."}, "notes": ["The force constants are from frozen waves at 6 distinct wavevectors, on a superlattice that is at least 16 Å across.", "The LO–TO splitting is from Born charges and ε∞ found by perturbation theory with r²SCAN.", "The sums over the modes are given whether or not the crystal survives to each temperature, and leave out anharmonicity and thermal expansion.", "An instability between the calculated wavevectors could be missed, as could a weak one to a uniform strain.", "The Debye temperature is that of a Debye spectrum with the same mean frequency, and can lie far from the usual one, which rests on the sound waves.", "The dispersion's lines are in the reciprocal axes of the conventional cell, and run from Γ up to the wave that doubles the primitive cell. A point with * is interpolated, which is least sure for the lowest branches, and can make a real mode imaginary. At ζ = 0 the longitudinal modes have their shift for that direction. Only the lowest and the highest modes are listed, and … stands for the rest.", "The remaining notes are on the crystal's structure and ground state.", "In a chromate or an alkali metal's vanadate, the gap in r²SCAN can be too wide, as four were by 15 to 23% in our tests."], "structure": {"cell": {"a": 8.368, "c": 11.354}, "sites": [["K", "4f", 0.1459, 0.1459, 0], ["K", "4g", 0.3189, 0.6811, 0], ["Mg", "4d", 0, 0.5, 0.25], ["V", "8j", 0.3579, 0.3579, 0.2114], ["O", "4e", 0, 0, 0.3457], ["O", "8j", 0.359, 0.359, 0.3565], ["O", "16k", 0.0891, 0.676, 0.3433]], "relaxed_in": "r²SCAN", "starting_structure": "a measured one from the Crystallography Open Database"}, "values": {"has_imaginary_modes": false, "highest_frequency_cm-1": 1002, "optical_frequencies_at_gamma_cm-1": [43, 44, 45, 45, 52, 52, 64, 64, 76, 76, 82, 83, 83, 86, 88, 89, 90, 93, 96, 96, 96, 98, 102, 102, 111, 114, 114, 118, 118, 119, 128, 129, 130, 130, 137, 139, 143, 145, 145, 146, 146, 149, 150, 154, 155, 155, 161, 161, 167, 167, 168, 174, 180, 181, 193, 194, 195, 217, 227, 228, 232, 234, 241, 242, 242, 250, 250, 280, 285, 289, 289, 292, 292, 312, 314, 328, 328, 336, 336, 336, 339, 346, 346, 347, 348, 348, 355, 363, 371, 380, 380, 386, 386, 399, 410, 463, 468, 472, 473, 481, 481, 487, 487, 489, 500, 500, 506, 512, 512, 534, 535, 544, 549, 768, 768, 783, 783, 844, 844, 845, 856, 856, 862, 872, 872, 883, 884, 884, 886, 893, 902, 914, 932, 932, 935, 941, 946, 949, 949, 957, 1002], "frequencies_at_zone_boundary_cm-1": {"Z": [27, 27, 38, 38, 44, 44, 53, 53, 64, 64, 67, 67, 70, 70, 86, 86, 90, 90, 91, 91, 91, 91, 100, 100, 102, 102, 105, 105, 110, 110, 113, 113, 120, 120, 131, 131, 134, 134, 140, 140, 144, 144, 149, 149, 154, 154, 156, 156, 161, 161, 162, 162, 166, 166, 184, 184, 194, 194, 194, 194, 222, 222, 233, 233, 236, 236, 244, 244, 248, 248, 283, 283, 290, 290, 291, 291, 313, 313, 330, 330, 334, 334, 338, 338, 346, 346, 348, 348, 351, 351, 367, 367, 383, 383, 383, 383, 404, 404, 468, 468, 470, 470, 481, 481, 487, 487, 501, 501, 501, 501, 510, 510, 535, 535, 547, 547, 770, 770, 780, 780, 844, 844, 852, 852, 856, 856, 873, 873, 884, 884, 888, 888, 899, 899, 926, 926, 938, 938, 945, 945, 949, 949, 1000, 1000], "X": [40, 40, 46, 46, 50, 50, 59, 59, 70, 70, 73, 73, 81, 81, 81, 81, 82, 82, 86, 86, 95, 95, 99, 99, 106, 106, 106, 106, 111, 111, 111, 111, 116, 116, 131, 131, 132, 132, 136, 136, 138, 138, 144, 144, 147, 147, 154, 154, 160, 160, 176, 176, 180, 180, 191, 191, 195, 195, 199, 199, 220, 220, 224, 224, 239, 239, 242, 242, 245, 245, 257, 257, 279, 279, 283, 283, 315, 315, 321, 321, 341, 341, 344, 344, 348, 348, 356, 356, 366, 366, 374, 374, 374, 374, 383, 383, 432, 432, 439, 439, 469, 469, 477, 477, 493, 493, 496, 496, 505, 505, 520, 520, 537, 537, 548, 548, 777, 777, 799, 799, 842, 842, 854, 854, 869, 869, 878, 878, 887, 887, 898, 898, 898, 898, 932, 932, 933, 933, 943, 943, 950, 950, 980, 980], "M": [45, 45, 50, 50, 58, 58, 62, 62, 71, 71, 71, 71, 73, 73, 76, 76, 84, 84, 92, 92, 94, 94, 94, 94, 102, 102, 111, 111, 112, 112, 113, 113, 128, 128, 129, 129, 131, 131, 136, 136, 137, 137, 138, 138, 143, 143, 150, 150, 153, 153, 167, 167, 173, 173, 198, 198, 206, 206, 217, 217, 221, 221, 230, 230, 232, 232, 235, 235, 243, 243, 252, 252, 285, 285, 291, 291, 314, 314, 319, 319, 346, 346, 349, 349, 354, 354, 356, 356, 358, 358, 366, 366, 371, 371, 376, 376, 428, 428, 439, 439, 479, 479, 480, 480, 484, 484, 493, 493, 499, 499, 525, 525, 542, 542, 556, 556, 779, 779, 799, 799, 842, 842, 851, 851, 874, 874, 877, 877, 886, 886, 894, 894, 899, 899, 933, 933, 936, 936, 943, 943, 954, 954, 972, 972], "A": [45, 45, 46, 46, 59, 59, 63, 63, 72, 72, 75, 75, 75, 75, 76, 76, 84, 84, 86, 86, 92, 92, 93, 93, 100, 100, 105, 105, 119, 119, 121, 121, 122, 122, 131, 131, 136, 136, 136, 136, 138, 138, 140, 140, 144, 144, 151, 151, 152, 152, 165, 165, 169, 169, 195, 195, 211, 211, 213, 213, 222, 222, 229, 229, 232, 232, 235, 235, 245, 245, 250, 250, 288, 288, 289, 289, 314, 314, 319, 319, 347, 347, 348, 348, 355, 355, 357, 357, 359, 359, 363, 363, 373, 373, 375, 375, 430, 430, 436, 436, 479, 479, 483, 483, 484, 484, 490, 490, 502, 502, 520, 520, 543, 543, 553, 553, 782, 782, 793, 793, 842, 842, 851, 851, 876, 876, 879, 879, 884, 884, 890, 890, 904, 904, 926, 926, 945, 945, 949, 949, 954, 954, 966, 966], "R": [46, 46, 47, 47, 55, 55, 62, 62, 63, 63, 66, 66, 78, 78, 78, 78, 92, 92, 93, 93, 94, 94, 97, 97, 102, 102, 105, 105, 113, 113, 115, 115, 118, 118, 124, 124, 136, 136, 138, 138, 140, 140, 142, 142, 147, 147, 154, 154, 164, 164, 173, 173, 179, 179, 186, 186, 196, 196, 199, 199, 221, 221, 223, 223, 240, 240, 241, 241, 248, 248, 255, 255, 280, 280, 282, 282, 316, 316, 320, 320, 342, 342, 343, 343, 352, 352, 352, 352, 369, 369, 370, 370, 378, 378, 379, 379, 435, 435, 436, 436, 473, 473, 474, 474, 495, 495, 497, 497, 504, 504, 514, 514, 537, 537, 548, 548, 782, 782, 791, 791, 848, 848, 848, 848, 873, 873, 876, 876, 886, 886, 893, 893, 910, 910, 912, 912, 941, 941, 943, 943, 963, 963, 974, 974]}, "dispersion_cm-1": {"(ζ, 0, 0)": {"ζ = 0": [0, 0, 0, 43, 44, 45, 45, 52, 56, 64, 64, 76, 76, 82, 83, 84, 86, 88, 89, 90, "…", 946, 949, 952, 957, 1002], "ζ = 1/4*": [23, 31, 42, 45, 49, 49, 52, 59, 60, 63, 72, 73, 75, 78, 79, 82, "…", 945, 949, 950, 965, 995], "ζ = 1/2": [40, 40, 46, 46, 50, 50, 59, 59, 70, 70, 73, 73, 81, 81, 81, 81, 82, 82, 86, 86, 95, 95, 99, 99, 106, 106, 106, 106, 111, 111, 111, 111, "…", 932, 932, 933, 933, 943, 943, 950, 950, 980, 980]}, "(ζ, ζ, 0)": {"ζ = 0": [0, 0, 0, 43, 44, 45, 45, 52, 56, 64, 64, 76, 76, 82, 83, 84, 86, 88, 89, 90, "…", 946, 949, 952, 957, 1002], "ζ = 1/4*": [34, 34, 45, 47, 47, 53, 54, 60, 61, 65, 69, 71, 75, 78, 82, "…", 944, 949, 952, 966, 989], "ζ = 1/2": [45, 45, 50, 50, 58, 58, 62, 62, 71, 71, 71, 71, 73, 73, 76, 76, 84, 84, 92, 92, 94, 94, 94, 94, 102, 102, 111, 111, 112, 112, "…", 933, 933, 936, 936, 943, 943, 954, 954, 972, 972]}, "(0, 0, ζ)": {"ζ = 0": [0, 0, 0, 43, 44, 45, 45, 52, 52, 64, 64, 76, 76, 82, 83, 83, 86, 88, 90, 91, 93, 96, "…", 941, 949, 949, 957, 999, 1002], "ζ = 1/4*": [16, 16, 34, 43, 44, 44, 44, 52, 52, 64, 64, 74, 74, 84, 85, 85, 85, 88, 89, 92, 94, 95, "…", 943, 947, 947, 955, 999, 1001], "ζ = 1/2": [27, 27, 38, 38, 44, 44, 53, 53, 64, 64, 67, 67, 70, 70, 86, 86, 90, 90, 91, 91, 91, 91, 100, 100, 102, 102, 105, 105, 110, 110, "…", 926, 926, 938, 938, 945, 945, 949, 949, 1001, 1001]}}, "density_of_states": {"bin_width_cm-1": 100, "percent_of_modes": [17, 24, 12, 14, 9, 5, 0, 2, 9, 8, 0]}, "mean_frequency_cm-1": 366, "mean_frequency_by_element_cm-1": {"K": 116, "Mg": 335, "V": 415, "O": 428}, "debye_temperature_of_the_mean_frequency_K": 702, "widest_gap_cm-1": 212, "branch_groups": [{"branches": 96, "range_cm-1": [0, 387], "kinetic_energy_percent": {"O": 53, "K": 25, "V": 15}}, {"branches": 16, "range_cm-1": [399, 525], "kinetic_energy_percent": {"O": 64, "Mg": 30}}, {"branches": 4, "range_cm-1": [534, 556], "kinetic_energy_percent": {"V": 49, "O": 45}}, {"branches": 4, "range_cm-1": [768, 818], "kinetic_energy_percent": {"O": 75, "V": 25}}, {"branches": 24, "range_cm-1": [841, 1002], "kinetic_energy_percent": {"O": 76, "V": 23}}], "zero_point_energy_meV_per_atom": 68.1, "vibrational_free_energy_meV_per_atom": {"50 K": 68, "100 K": 65, "200 K": 52, "298 K": 32, "600 K": -67, "1000 K": -252}, "vibrational_entropy_J_per_K_mol_atoms": {"50 K": 2.7, "100 K": 7.7, "200 K": 16.6, "298 K": 23.5, "600 K": 38.2, "1000 K": 50.1}, "isochoric_heat_capacity_J_per_K_mol_atoms": {"50 K": 4.9, "100 K": 9.9, "200 K": 15.6, "298 K": 18.8, "600 K": 22.7, "1000 K": 24.1}, "isochoric_specific_heat_at_298_K_J_per_g_K": 0.712, "mean_on_site_force_constant_N_per_m": {"K": 37, "Mg": 198, "V": 829, "O": 256}, "rms_displacement_along_one_axis_at_298_K_Å": {"K": 0.166, "Mg": 0.109, "V": 0.099, "O": 0.135}, "rms_displacement_along_one_axis_at_0_K_Å": {"K": 0.068, "Mg": 0.056, "V": 0.043, "O": 0.069}, "rms_displacement_by_axis_at_298_K_Å": {"K": {"c": 0.132, "perpendicular to c": 0.181}, "Mg": {"c": 0.12, "perpendicular to c": 0.103}, "V": {"c": 0.102, "perpendicular to c": 0.098}, "O": {"c": 0.128, "perpendicular to c": 0.139}}}, "ground_state": {"method": "r²SCAN", "program": "dft", "energy_above_hull_meV_per_atom": 0, "magnetic_order": "none"}, "notes_on_the_results": {"notes": ["The optical frequencies at Γ are without the shift of the longitudinal modes, which takes none above the highest.", "The zone's boundary is listed only where a wave doubles the cell. The softest mode there has 39% of its kinetic energy on O, 35% on V and 17% on K, and moves the atoms mostly perpendicular to c."]}, "run_times": {"this_property": ["r²SCAN single point (48 atoms, 16 k-points): 34 s on 4 vCPUs (AMD EPYC).", "r²SCAN single point, 92 runs: from 13 s (48 atoms, 16 k-points) to 56 s (96 atoms, 2×2×2 k-mesh) on 16 vCPUs, summing to 47 min.", "r²SCAN DFPT permittivity and Born charges with their ground state (48 atoms, 18 k-points, further k-points of its own for the field's response): 26 s on 16 vCPUs (AMD EPYC).", "phonopy, phonon spectrum and thermal properties from given force constants (48 atoms): 8 s on 4 vCPUs (AMD EPYC).", "phonopy, phonon density of states from given force constants (48 atoms): 4 s on 4 vCPUs (AMD EPYC).", "phonopy, phonon dispersion from given force constants (48 atoms): 3 s on 4 vCPUs (AMD EPYC).", "Together these used 13 vCPU-hours."]}}